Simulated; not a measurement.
{"formula": "Rb3Mg2PaSe6", "space_group": "C2/m", "property": "refractive index and optical absorption", "method": {"name": "r²SCAN+rVV10 by independent particles, moved to HSE06's gap, without excitons, local fields, phonons or spin–orbit coupling", "program": "dft", "known_error": "In our tests on 54 crystals with direct gaps over 1.2 eV, it missed the refractive index measured below the gap by 3% on average, while Abbe numbers were about a quarter too high, and absorption near the edge was often only half the measured."}, "notes": ["If p, d or f levels of Pa form a band edge, spin–orbit coupling mixes them, which can brighten a weak or forbidden transition, though not one that parity forbids, and can shrink the spread between polarisations. r²SCAN+rVV10 misplaces the f levels of Pa, so the transitions from or to them are unreliable.", "The onsets share the error of HSE06's gap. In our three tests on gaps that end in an empty f level, HSE06 without spin–orbit coupling lay 0 to 1.1 eV above the measured optical gap.", "Coordinates of k are in the reciprocal axes of the conventional cell.", "The remaining notes are on the crystal's structure and ground state.", "Few compounds of Pa have been made, so a missing competing phase is likelier than usual.", "The gap in r²SCAN+rVV10 is typically 20 to 30% too narrow, by our tests.", "With spin–orbit coupling a gap in r²SCAN+rVV10 is usually too narrow, so it needn't be nearer the real one than the gap without."], "caution": "Some of these results are doubtful; see the notes after them.", "values": {"refractive_index_at_long_wavelengths": 2.24, "electronic_permittivity": 5.02, "refractive_index_at_589_nm": 2.38, "refractive_index_at_589_nm_by_polarisation": {"perpendicular to the ab plane": 2.28, "along b": 2.43, "along a": 2.43}, "birefringence_at_long_wavelengths": 0.097, "birefringence_at_589_nm": 0.145, "abbe_number": 11, "onset_of_direct_absorption_at_1_per_μm_eV": 3.11, "onset_above_band_gap_eV": 0.26, "onset_of_direct_absorption_at_10_per_μm_eV": 3.29, "direct_absorption_at_589_nm_per_μm": 0, "efficiency_of_an_ideal_solar_cell_0.5_μm_thick_by_direct_absorption_percent": 3.4}, "structure": {"cell": {"a": 7.054, "b": 12.225, "c": 8.234, "beta": 106.54}, "sites": [["Rb", "2a", 0, 0, 0], ["Rb", "4g", 0, 0.3309, 0], ["Mg", "4h", 0, 0.1663, 0.5], ["Pa", "2d", 0, 0.5, 0.5], ["Se", "4i", 0.2316, 0, 0.6921], ["Se", "8j", 0.2301, 0.3337, 0.6908]], "relaxed_in": "r²SCAN+rVV10", "starting_structure": "a calculated one from the Alexandria database"}, "ground_state": {"method": "r²SCAN+rVV10", "program": "dft", "energy_above_hull_meV_per_atom": 5, "magnetic_order": "none"}, "notes_on_the_results": {"notes": ["Every transition is moved up by 1.00 eV, which makes the least direct gap 2.88 eV, as in HSE06. The band gap in HSE06 is 2.85 eV, and without phonons nothing is absorbed between the two.", "The transition across r²SCAN+rVV10's least direct gap, at a point near k = (0.65, 0, −0.1), is forbidden or nearly so: its Kane energy 2|p|²/m is under 0.01 eV. The first transition at that point whose mean Kane energy is 1 eV or more lies 2.18 eV higher.", "Some polarisation reaches 1 per μm at 3.10 eV, and at 3.25 eV all of them do, a spread of 0.15 eV. The first polarisation lies along b and the last perpendicular to the ab plane, 90° apart.", "Up to 10 eV, the mean ε₂, smoothed by 0.1 eV, has peaks of 4.0 at 3.5 eV, 6.2 at 5.9 eV, 6.4 at 7.2 eV and 7.1 at 8.5 eV.", "Sunlight (AM1.5G) offers 2.7 mA/cm² above the band gap of 2.85 eV, of which a film 500 nm thick on a mirror, with no reflection at its front, absorbs 1.5. With only the radiative loss of a perfect absorber with that gap, a film's efficiency would be 3.4%.", "Spin–orbit coupling, which is left out, narrows the least direct gap by 0.18 eV, and may move the onsets by as much. The Abbe number would be lower, with the edge so near to blue light."]}, "run_times": {"this_property": ["HSE06 single point with band energies (12 atoms, 30 k-points, bands at 7 k-points): 3.2 min on 16 vCPUs (Intel Xeon).", "r²SCAN+rVV10 single point with independent-particle optics (12 atoms, 48 k-points, 151 bands, k·p interpolation between the k-points): 2.7 min on 4 vCPUs (Intel Xeon).", "r²SCAN+rVV10 single point with independent-particle optics (12 atoms, 48 k-points, 1 k-point for the optics, 35 empty bands): 72 s on 4 vCPUs (Intel Xeon).", "Together these used 67 vCPU-minutes."]}}